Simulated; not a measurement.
{"formula": "PbInAlCl6", "space_group": "P312", "property": "effective masses", "method": {"name": "r²SCAN+rVV10 without spin–orbit coupling or phonons, as the bare bands' conductivity masses, averaged over each edge's carriers at 300 K", "program": "The DFT code and BoltzTraP2 26.3.1", "known_error": "Without spin–orbit coupling, masses in compounds of Tl, Pb, Bi, Po or At can be far off, and in our tests on two lead chalcogenides were about four times the measured ones or more."}, "notes": ["A carrier's mass is the harmonic mean over directions.", "The distance to the next band is the least at one k-point, among the states within 0.1 eV of the edge.", "Spin–orbit coupling on its heavy atoms can change the masses markedly.", "Coordinates of k are in the reciprocal axes of the conventional cell.", "The remaining notes are on the crystal's structure and ground state.", "Without spin–orbit coupling, the gap in r²SCAN+rVV10 of a halide of Tl or Pb is typically about 10% too narrow.", "With spin–orbit coupling a gap in r²SCAN+rVV10 is usually too narrow, so it needn't be nearer the real one than the gap without."], "caution": "Some of these results are doubtful; see the notes after them.", "values": {"electron_mass_mₑ": 0.91, "electron_masses_by_direction_mₑ": {"in the ab plane": 0.68, "along c": 2.7}, "electron_density_of_states_mass_mₑ": 1.0, "effective_density_of_conduction_states_at_300_K_per_cm3": 2.5e+19, "conduction_bottom_at": "Γ", "distance_to_the_next_conduction_band_eV": 0.98, "hole_mass_mₑ": 1.0, "hole_masses_by_direction_mₑ": {"in the ab plane": 1.2, "along c": 0.82}, "hole_density_of_states_mass_mₑ": 1.5, "effective_density_of_valence_states_at_300_K_per_cm3": 4.8e+19, "valence_top_at": "near k = (0.33, 0.33, 0.17)", "distance_to_the_next_valence_band_eV": 0.85}, "structure": {"cell": {"a": 6.95, "c": 6.317}, "sites": [["Pb", "1a", 0, 0, 0], ["In", "1d", "1/3", "2/3", 0.5], ["Al", "1e", "2/3", "1/3", 0], ["Cl", "6l", 0.3914, 0.0645, 0.7816]], "relaxed_in": "r²SCAN+rVV10", "starting_structure": "a calculated one from the Alexandria database"}, "ground_state": {"method": "r²SCAN+rVV10", "program": "dft", "energy_above_hull_meV_per_atom": 95, "magnetic_order": "none"}, "notes_on_the_results": {"notes": ["With spin–orbit coupling the conduction bottom is at a point near k = (0.67, −0.33, 0.12), so the electrons' masses may differ from these."]}, "run_times": {"this_property": ["r²SCAN+rVV10 single point with band energies, 2 runs (9 atoms, 4×4×4 k-mesh): 15 s (bands at 1 k-point) and 28 s (bands at 37 k-points) on 4 vCPUs (Intel Xeon).", "r²SCAN+rVV10 single point with band energies, 4 runs (9 atoms, 4×4×4 k-mesh): from 6 s (bands at 170 k-points) to 16 s (bands at 320 k-points) on 16 vCPUs, summing to 46 s.", "BoltzTraP2, band interpolation and Boltzmann transport (9 atoms, 3 bands, 249 irreducible k-points): 5 s on 4 vCPUs (AMD EPYC).", "Together these used 15 vCPU-minutes."]}}